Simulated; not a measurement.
{"material": "amorphous As₂₆Se₇₄", "nominal_atomic_percent": {"As": 26.0, "Se": 74.0}, "how_its_cells_were_made": "A learned potential (a NEP) cooled 6 melts of about 100 atoms (starting temperature 1200 K) at 0.7 K/ps, under 0.3 GPa, and another, PET-MAD, annealed them. VASP, in r²SCAN+rVV10 without spin, then relaxed each glass's atoms and volume at 0 K. The melts were cooled under a load, which was chosen to bring six trial glasses near their measured densities. So fast a quench leaves more disorder than a real glass has, and the composition may really crystallise or unmix.", "cell": "Number 3 of 6. One cell's values scatter about the glass's.", "atoms_in_the_cell": {"As": 26, "Se": 74}, "structure": {"method": "A learned potential's quench, last relaxed in r²SCAN+rVV10 by our DFT code.", "cubic_cell_side_angstrom": 14.315, "positions_angstrom": {"As": [[9.66, 10.43, 5.78], [8.51, 4.1, 7.22], [13.26, 6.84, 5.0], [3.57, 5.16, 5.74], [7.93, 13.42, 5.04], [9.16, 9.75, 9.08], [10.55, 2.95, 3.98], [2.19, 13.05, 5.96], [13.49, 9.33, 7.85], [8.46, 8.69, 0.07], [2.03, 2.82, 3.79], [10.61, 13.46, 12.49], [5.04, 9.06, 13.51], [0.29, 5.74, 14.17], [11.41, 10.43, 14.22], [13.2, 1.12, 5.28], [9.95, 5.88, 12.32], [10.21, 12.39, 2.56], [6.38, 6.9, 8.63], [6.05, 2.1, 7.68], [11.35, 6.96, 1.1], [2.79, 13.23, 2.58], [10.71, 2.64, 0.12], [2.76, 6.11, 9.18], [10.35, 1.43, 10.04], [5.97, 10.35, 7.64]], "Se": [[6.55, 14.09, 8.01], [2.17, 7.01, 0.79], [4.48, 1.54, 0.17], [8.98, 14.14, 1.47], [13.37, 5.97, 1.93], [1.74, 9.86, 12.62], [8.82, 8.51, 7.04], [10.57, 0.82, 7.68], [7.1, 12.05, 13.71], [4.48, 4.74, 1.89], [13.9, 4.5, 9.52], [1.15, 1.77, 5.79], [14.16, 0.32, 8.52], [1.82, 12.71, 11.05], [9.09, 13.73, 10.57], [13.31, 11.3, 1.13], [7.64, 11.08, 4.56], [4.05, 6.03, 14.17], [7.59, 2.34, 5.81], [7.8, 6.94, 1.66], [9.52, 3.74, 1.87], [10.41, 5.37, 4.36], [6.88, 10.11, 9.82], [12.39, 6.37, 9.68], [8.82, 2.39, 12.95], [12.25, 0.44, 11.3], [4.64, 2.33, 12.28], [5.93, 3.07, 1.24], [10.28, 5.39, 9.94], [11.87, 2.58, 6.79], [12.96, 12.66, 8.7], [0.12, 8.93, 11.25], [4.23, 3.01, 4.81], [14.27, 2.29, 13.14], [12.22, 13.34, 1.62], [0.52, 7.87, 6.49], [1.32, 3.62, 0.3], [4.91, 5.81, 10.27], [6.9, 7.83, 3.6], [7.69, 3.09, 9.25], [13.28, 11.47, 6.66], [6.35, 0.88, 11.54], [12.44, 8.35, 13.7], [1.59, 5.13, 4.27], [12.75, 9.05, 4.08], [8.01, 4.61, 12.91], [2.08, 14.3, 9.32], [11.7, 4.42, 13.13], [7.03, 8.07, 12.54], [2.66, 10.76, 6.72], [11.44, 6.03, 6.39], [4.53, 7.89, 3.23], [4.15, 13.56, 4.57], [12.84, 2.53, 3.32], [3.5, 8.4, 11.77], [1.43, 4.9, 10.87], [7.26, 10.51, 1.15], [10.3, 13.53, 4.74], [11.64, 11.34, 11.99], [3.83, 10.01, 3.73], [5.1, 11.33, 12.59], [7.08, 14.22, 2.88], [9.56, 11.76, 7.8], [5.22, 13.82, 9.94], [0.31, 0.19, 14.06], [4.83, 8.18, 7.37], [3.66, 11.22, 1.63], [10.8, 8.58, 2.9], [6.59, 5.47, 6.68], [1.09, 9.81, 9.19], [2.78, 4.16, 7.77], [4.01, 11.41, 8.55], [0.96, 12.42, 3.99], [2.32, 13.68, 13.15]]}}, "density": {"method": "The volume that VASP's r²SCAN+rVV10 gave after the learned potential's quench.", "known_error": "It was about 4% under the measured density in 32 chalcogenide glasses and films.", "g_per_cm3": 4.41}, "thermal_conductivity": {"method": "Calculated by the harmonic theory of Allen and Feldman, in r²SCAN+rVV10 without spin, by our plane-wave PAW DFT code. That relaxed the cell's atoms again at its volume, to 0.003 eV/Å, and found its force constants by perturbation theory, at 300 eV and Γ. They were interpolated to 4×4×4 wavevectors, with the long-ranged forces of the Born charges. A mode's diffusivity sums its couplings to the others by the heat flux, and we gave that sum's delta function a Gaussian's standard deviation of 0.36 meV, which is four spacings of the lower half of the modes. The modes have Bose–Einstein statistics, and the structure is frozen at every temperature. Anharmonicity, the long free paths of sound waves, any electrons' heat and a film's interfaces are left out.", "known_error": "It usually reads low, and it failed its check on changes. For about 35 chalcogenide glasses and films at room temperature, it gave a median of about 0.75 of the measured value, and 0.6 to 1.15 for eight in ten. Most bulk selenides read about 0.7, as did Ge₂Sb₂Te₅, the best-measured film, while one laboratory's films and two Te-rich glasses mostly read high. It followed the changes among bulk Ge–Ga–Se glasses, but among like tellurides it did worse than assuming none. Other temperatures are unchecked, and many such glasses soften or crystallise below 600 K.", "cautions": ["Some of these results are doubtful; see the notes after them."], "at_300_k_w_per_m_k": 0.144, "along_x_y_and_z_at_300_k_w_per_m_k": [0.132, 0.151, 0.148], "by_temperature_w_per_m_k": {"100 K": 0.131, "150 K": 0.138, "200 K": 0.141, "250 K": 0.143, "300 K": 0.144, "400 K": 0.145, "500 K": 0.145, "600 K": 0.145}, "notes_on_the_results": {"cautions": ["In this cell, some interpolated modes away from Γ are imaginary, and are left out."]}}, "dielectric_response": {"method": "Perturbation theory in r²SCAN+rVV10 by our DFT code, on one shifted k-point, with the ions' part from the harmonic modes at Γ. One soft mode can dominate that part in a cell.", "known_error": "These weren't checked against measurements, and defect levels in a quenched cell's gap can inflate them. In 99 chalcogenide cells the electronic constant was a median 6% above that of a method in VASP, and the static one 9%.", "electronic_dielectric_constant": 8.01, "static_dielectric_constant": 10.4, "mean_born_charges_e": {"As": 1.73, "Se": -0.61}}, "run_times": ["r²SCAN+rVV10 relaxation, perturbation theory with a field and Allen–Feldman sums in our DFT code (100 atoms): 1,182 s on 16 vCPUs (AMD EPYC)."]}